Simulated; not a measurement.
{"material": "V₂C on 4H-SiC(0001)", "family": "contacts to silicon carbide", "design": {"semiconductor": "4H-SiC", "face": "(0001)", "contact": "V2C"}, "name": "V₂C on 4H-SiC(0001)", "semiconductor": "4H-SiC", "semiconductor_face": "(0001)", "contact": "V2C", "contact_structure": "relaxed from COD 1533881", "contact_space_group": "Pbcn", "spin": "none, so any magnetic order is left out", "terminating_element": null, "segregated_element": null, "method": "Periodic cells of alternating semiconductor and contact, each with two interfaces and its own orientation of the contact, which takes the strain. The learned potential PET-MAD chose each cell's endings and arrangement. Our DFT code then relaxed all but the semiconductor's middle in r²SCAN (PAW, 480 eV). A barrier joins r²SCAN's Fermi level to the bulk's HSE06 band edges through the electrostatic potential in that middle, with spin–orbit coupling in the valence edge. It is the named face's, and the interface energy is the mean of that face's and the opposite one's. The interface energy is against the bulk semiconductor and the strained contact, whose strain energy is the learned potential's, at the chemical potentials given, which are in the middle of any range that is left free, and against the pure element for any added atoms. That with no reservoir has each cell at the potentials that favour it least, of those that the two crystals allow. A relaxation has settled once its forces are under 0.12 eV/Å and the next step promises under 0.03 eV, or once they are under 0.35 eV/Å and two steps have gained under 0.03 eV.", "check_against_measurements": {"summary": "This method failed its comparison with measurements on such contacts. Against 8 published barriers of cleanly laid or reacted contacts on bare 6H-SiC, it was 0.39 eV off (root mean square), and 0.18 eV too high on average. Seven more, on oxygen-covered 3C-SiC, were 0.71 eV too low. Over all 15, the difference between two contacts was 0.51 eV off, which is worse than the 0.41 eV of predicting none, and had the right sign in only 12 of 23 pairs that differ by 0.2 eV or more. Most compounds, and interface energies, are unchecked. The calculated gaps are 0.11 to 0.14 eV under the measured ones in Hara's thesis (Kyoto University). So these values are this method's, and aren't known to be a real contact's.", "properties": {}}, "notes": ["on this polar face the barrier is rough, as the potential's slope in the semiconductor's middle is followed in a straight line to the face", "every interface is clean and at 0 K; the search lets the outer 3 to 4 Å of each crystal mix, which for a reactive metal can take up most or all of the contact, as that may be only 11 Å thick", "the search is short and can miss the lowest arrangement, and the barriers have no image lowering or band bending", "the k-mesh is shifted to leave out the zone's centre, so states at a band's very edge aren't sampled; a negative barrier means that the Fermi level lies in the band, and its size is rough", "VASP supplied the band edges' small steps from the k-mesh to the true extrema, and the spin–orbit shift", "the search could add or remove outer atoms, so the element that meets the contact needn't be the one that usually ends this face"], "electron_barrier_eV": 1.33, "hole_barrier_eV": 1.8, "hse06_band_gap_eV": 3.14, "interface_energy_J_per_m2": 2.66, "interface_energy_with_no_reservoir_J_per_m2": 2.94, "values_are": "means over the cells", "cells_without_a_result": 0, "barrier_standard_error_eV": 0.19, "barrier_standard_error_is": "from the 0.27 eV by which such a contact's cells usually scatter", "chemical_potentials_against_the_elements_eV": {"Si": -0.36, "C": -0.36, "V": -0.72}, "cells": [{"contact_face": "(011)", "contact_strains_percent": [5.0, 2.3], "area_angstrom2": 73.7, "formula": "C104Si80V62", "electron_barrier_eV": 1.26, "hole_barrier_eV": 1.88, "interface_energy_J_per_m2": 2.73, "rough_electron_barrier_at_the_opposite_face_eV": 1.66, "k_mesh": [4, 4, 1], "largest_force_eV_per_angstrom": 0.17, "relaxation_settled": true, "thickest_mixed_layer_angstrom": 0.0, "contact_atoms": 94, "contact_atoms_over_3.6_angstrom_from_the_semiconductors": 63, "structure_from_the_learned_potential": {"lattice_angstrom": [[9.227, 0.0, 0.0], [-4.614, 7.991, 0.0], [-2.576, 3.007, 36.226]], "species": ["V", "V", "C", "C", "C", "V", "V", "V", "V", "C", "C", "V", "V", "V", "V", "C", "V", "C", "V", "V", "V", "V", "C", "V", "Si", "Si", "Si", "Si", "Si", "Si", "Si", "Si", "C", "C", "C", "C", "C", "C", "C", "C", "C", "Si", "Si", "Si", "Si", "Si", "Si", "Si", "Si", "Si", "C", "C", "C", "C", "C", "C", "C", "C", "C", "Si", "Si", "Si", "Si", "Si", "Si", "Si", "Si", "Si", "C", "C", "C", "C", "C", "C", "C", "C", "C", "Si", "Si", "Si", "Si", "Si", "Si", "Si", "Si", "Si", "C", "C", "C", "C", "C", "C", "C", "C", "C", "Si", "Si", "Si", "Si", "Si", "Si", "Si", "Si", "Si", "C", "C", "C", "C", "C", "C", "C", "C", "C", "Si", "Si", "Si", "Si", "Si", "Si", "Si", "Si", "Si", "C", "C", "C", "C", "C", "C", "C", "C", "C", "Si", "Si", "Si", "Si", "Si", "Si", "Si", "Si", "Si", "C", "C", "C", "C", "C", "C", "C", "C", "C", "Si", "Si", "Si", "Si", "Si", "Si", "Si", "Si", "Si", "C", "C", "C", "C", "C", "C", "C", "C", "C", "Si", "Si", "Si", "Si", "Si", "Si", "Si", "Si", "Si", "V", "V", "V", "C", "C", "C", "V", "V", "V", "V", "V", "C", "C", "C", "V", "V", "V", "V", "C", "C", "V", "V", "V", "V", "C", "C", "V", "V", "V", "V", "C", "C", "V", "V", "V", "V", "C", "C", "V", "V", "V", "V", "C", "C", "V", "V", "V", "V", "C", "C", "V", "V", "V", "V", "C", "C", "V", "V", "V", "V", "C", "C", "V", "V", "V", "V", "C", "C", "V", "V"], "cartesian_positions_angstrom": [[-3.318, 6.106, -13.818], [-1.119, 2.037, -13.826], [-1.28, 5.788, -13.534], [0.868, 2.008, -13.499], [-2.506, 7.926, -13.484], [0.717, 5.719, -13.272], [3.01, 1.708, -13.249], [5.595, 0.591, -12.975], [3.265, 4.551, -12.91], [5.349, 4.458, -12.736], [7.67, 0.441, -12.67], [-1.826, 4.294, -12.418], [0.514, 0.366, -12.301], [-1.403, 7.24, -11.926], [0.924, 3.07, -11.833], [4.144, 1.087, -11.718], [2.677, 6.769, -11.65], [1.762, 4.948, -11.588], [5.21, 2.86, -11.534], [5.228, 5.744, -11.22], [7.613, 1.778, -11.166], [0.019, 5.371, -10.782], [-0.707, 3.538, -10.786], [3.066, 1.72, -10.155], [-2.151, 4.192, -9.843], [2.035, 4.087, -9.814], [3.742, 7.485, -9.733], [-2.929, 7.462, -9.735], [0.44, 1.6, -9.736], [-0.129, 7.568, -9.694], [4.339, 4.135, -9.64], [5.799, 1.528, -9.58], [-1.638, 4.402, -7.955], [1.53, 4.454, -7.974], [3.17, 7.153, -7.924], [0.048, 1.803, -7.871], [3.078, 1.774, -7.871], [-3.037, 7.122, -7.845], [-0.021, 7.098, -7.847], [4.585, 4.401, -7.792], [6.12, 1.736, -7.756], [1.576, 6.243, -7.36], [-0.02, 3.578, -7.34], [-1.545, 6.186, -7.274], [4.65, 6.209, -7.254], [7.723, 0.912, -7.242], [1.58, 0.908, -7.214], [3.046, 3.512, -7.215], [6.112, 3.516, -7.194], [4.558, 0.881, -7.176], [1.558, 6.223, -5.416], [4.6, 0.881, -5.304], [3.058, 3.549, -5.33], [4.624, 6.213, -5.357], [7.702, 0.894, -5.35], [6.147, 3.545, -5.321], [-1.535, 6.198, -5.366], [1.537, 0.887, -5.328], [-0.008, 3.569, -5.405], [3.085, 7.104, -4.738], [6.152, 1.765, -4.716], [4.604, 4.44, -4.721], [-3.07, 7.099, -4.726], [0.004, 1.788, -4.732], [-1.539, 4.437, -4.726], [0.007, 7.09, -4.737], [3.067, 1.774, -4.706], [1.53, 4.453, -4.743], [3.076, 7.103, -2.836], [6.152, 1.776, -2.836], [4.614, 4.44, -2.836], [-3.076, 7.103, -2.836], [0.0, 1.776, -2.836], [-1.538, 4.44, -2.836], [0.0, 7.103, -2.836], [3.076, 1.776, -2.836], [1.538, 4.44, -2.836], [0.0, 0.0, -2.205], [7.69, 2.664, -2.205], [6.152, 5.327, -2.205], [-1.538, 7.991, -2.205], [1.538, 2.664, -2.205], [0.0, 5.327, -2.205], [1.538, 7.991, -2.205], [4.614, 2.664, -2.205], [3.076, 5.327, -2.205], [0.0, 0.0, -0.312], [7.69, 2.664, -0.312], [6.152, 5.327, -0.312], [-1.538, 7.991, -0.312], [1.538, 2.664, -0.312], [0.0, 5.327, -0.312], [1.538, 7.991, -0.312], [4.614, 2.664, -0.312], [3.076, 5.327, -0.312], [3.076, 7.103, 0.312], [6.152, 1.776, 0.312], [4.614, 4.44, 0.312], [-3.076, 7.103, 0.312], [0.0, 1.776, 0.312], [-1.538, 4.44, 0.312], [0.0, 7.103, 0.312], [3.076, 1.776, 0.312], [1.538, 4.44, 0.312], [3.076, 7.103, 2.199], [6.152, 1.776, 2.199], [4.614, 4.44, 2.199], [-3.076, 7.103, 2.199], [0.0, 1.776, 2.199], [-1.538, 4.44, 2.199], [0.0, 7.103, 2.199], [3.076, 1.776, 2.199], [1.538, 4.44, 2.199], [1.538, 6.215, 2.83], [4.614, 0.888, 2.83], [3.076, 3.552, 2.83], [4.614, 6.215, 2.83], [7.69, 0.888, 2.83], [6.152, 3.552, 2.83], [-1.538, 6.215, 2.83], [1.538, 0.888, 2.83], [0.0, 3.552, 2.83], [1.538, 6.209, 4.724], [4.615, 0.891, 4.732], [3.075, 3.554, 4.74], [4.618, 6.213, 4.725], [7.691, 0.893, 4.726], [6.148, 3.56, 4.732], [-1.536, 6.21, 4.719], [1.544, 0.889, 4.73], [-0.003, 3.557, 4.73], [3.076, 7.1, 5.327], [6.154, 1.787, 5.346], [4.611, 4.444, 5.363], [-3.066, 7.099, 5.337], [0.004, 1.784, 5.34], [-1.541, 4.442, 5.359], [-0.004, 7.097, 5.336], [3.079, 1.777, 5.363], [1.533, 4.437, 5.362], [3.076, 7.102, 7.204], [-3.054, 7.098, 7.221], [-0.008, 7.089, 7.215], [0.012, 1.788, 7.226], [6.161, 1.798, 7.24], [1.524, 4.431, 7.27], [-1.545, 4.441, 7.265], [3.082, 1.777, 7.273], [4.602, 4.451, 7.279], [-4.596, 7.994, 7.795], [1.523, 7.992, 7.792], [3.044, 5.343, 7.873], [4.62, 2.666, 7.888], [-3.075, 5.342, 7.888], [-1.521, 7.98, 7.883], [-1.51, 2.666, 7.888], [-0.012, 5.332, 7.897], [1.536, 2.652, 7.914], [-4.568, 7.985, 9.633], [6.118, 0.007, 9.629], [3.007, 5.349, 9.785], [-1.494, 7.969, 9.783], [-3.07, 5.336, 9.806], [-0.037, 5.327, 9.806], [-1.469, 2.657, 9.812], [4.613, 2.662, 9.823], [1.545, 2.615, 9.86], [3.088, 7.232, 10.226], [6.211, 1.734, 10.306], [4.577, 4.475, 10.316], [-3.078, 7.153, 10.409], [1.471, 4.401, 10.445], [3.096, 1.718, 10.456], [-1.546, 4.427, 10.472], [0.033, 1.642, 10.491], [0.062, 7.101, 10.519], [2.775, 5.772, 12.048], [5.7, 5.424, 12.235], [4.99, 2.784, 12.244], [3.309, 1.717, 12.337], [0.084, 1.034, 12.357], [-1.713, 4.558, 12.368], [7.308, 0.838, 12.433], [1.991, 0.369, 12.822], [0.141, 4.834, 12.933], [0.359, 7.616, 13.097], [2.579, 3.382, 13.266], [3.933, 4.926, 13.328], [2.354, 7.166, 13.407], [5.828, 1.562, 13.606], [4.394, 7.144, 13.729], [7.066, 3.194, 13.834], [-1.954, 5.897, 14.035], [0.09, 1.98, 14.127], [-1.284, 7.775, 14.309], [1.059, 3.826, 14.393], [4.089, 1.669, 14.56], [2.144, 5.668, 14.7], [6.944, 0.488, 15.013], [4.759, 4.49, 15.002], [-2.462, 4.389, 15.36], [-0.239, 0.39, 15.336], [-0.403, 4.312, 15.663], [1.817, 0.231, 15.583], [-0.216, 7.063, 15.891], [2.112, 3.08, 15.943], [4.213, 2.918, 16.161], [1.884, 6.924, 16.235], [6.247, 2.771, 16.496], [3.967, 6.771, 16.484], [-0.313, 1.667, 16.892], [-2.608, 5.678, 16.88], [-1.719, 7.514, 17.152], [0.587, 3.509, 17.206], [3.83, 1.381, 17.418], [1.533, 5.38, 17.471], [6.351, 0.191, 17.774], [4.068, 4.18, 17.746], [7.308, 2.054, 18.038], [5.016, 6.048, 18.037], [-3.327, 7.908, 18.312], [-1.016, 3.893, 18.365], [-0.665, 6.784, 18.719], [1.658, 2.784, 18.735], [3.702, 2.627, 18.996], [1.381, 6.635, 19.023], [5.782, 2.519, 19.28], [3.482, 6.527, 19.267], [6.016, 5.3, 19.607], [8.332, 1.308, 19.596], [1.198, 1.198, 19.872], [-1.129, 5.203, 19.897], [3.249, 1.039, 20.166], [0.908, 5.054, 20.167], [1.307, 7.915, 20.574], [3.592, 3.927, 20.537], [4.485, 5.771, 20.833], [6.805, 1.769, 20.854], [-3.762, 7.624, 21.086], [-1.541, 3.654, 21.184], [-1.274, 6.458, 21.457], [1.072, 2.43, 21.493], [4.323, 0.306, 21.725], [1.982, 4.318, 21.699], [2.871, 6.17, 21.955], [5.181, 2.171, 21.989]]}, "structure_relaxed_in_r2scan": {"lattice_angstrom": [[9.227, 0.0, 0.0], [-4.614, 7.991, 0.0], [-2.565, 3.113, 36.169]], "species": ["V", "V", "C", "C", "C", "V", "V", "V", "V", "C", "C", "V", "V", "V", "V", "C", "V", "C", "V", "V", "V", "V", "C", "V", "Si", "Si", "Si", "Si", "Si", "Si", "Si", "Si", "C", "C", "C", "C", "C", "C", "C", "C", "C", "Si", "Si", "Si", "Si", "Si", "Si", "Si", "Si", "Si", "C", "C", "C", "C", "C", "C", "C", "C", "C", "Si", "Si", "Si", "Si", "Si", "Si", "Si", "Si", "Si", "C", "C", "C", "C", "C", "C", "C", "C", "C", "Si", "Si", "Si", "Si", "Si", "Si", "Si", "Si", "Si", "C", "C", "C", "C", "C", "C", "C", "C", "C", "Si", "Si", "Si", "Si", "Si", "Si", "Si", "Si", "Si", "C", "C", "C", "C", "C", "C", "C", "C", "C", "Si", "Si", "Si", "Si", "Si", "Si", "Si", "Si", "Si", "C", "C", "C", "C", "C", "C", "C", "C", "C", "Si", "Si", "Si", "Si", "Si", "Si", "Si", "Si", "Si", "C", "C", "C", "C", "C", "C", "C", "C", "C", "Si", "Si", "Si", "Si", "Si", "Si", "Si", "Si", "Si", "C", "C", "C", "C", "C", "C", "C", "C", "C", "Si", "Si", "Si", "Si", "Si", "Si", "Si", "Si", "Si", "V", "V", "V", "C", "C", "C", "V", "V", "V", "V", "V", "C", "C", "C", "V", "V", "V", "V", "C", "C", "V", "V", "V", "V", "C", "C", "V", "V", "V", "V", "C", "C", "V", "V", "V", "V", "C", "C", "V", "V", "V", "V", "C", "C", "V", "V", "V", "V", "C", "C", "V", "V", "V", "V", "C", "C", "V", "V", "V", "V", "C", "C", "V", "V", "V", "V", "C", "C", "V", "V"], "cartesian_positions_angstrom": [[-3.299, 6.0, -13.795], [-1.098, 1.92, -13.791], [-1.259, 5.692, -13.514], [0.902, 1.885, -13.474], [-2.474, 7.806, -13.413], [0.729, 5.676, -13.282], [3.048, 1.593, -13.193], [5.635, 0.435, -12.947], [3.306, 4.408, -12.934], [5.424, 4.348, -12.714], [7.713, 0.314, -12.646], [-1.751, 4.176, -12.409], [0.568, 0.271, -12.234], [-1.358, 7.094, -11.853], [0.943, 2.988, -11.823], [4.173, 0.965, -11.667], [2.8, 6.582, -11.666], [1.782, 4.83, -11.658], [5.25, 2.74, -11.534], [5.249, 5.646, -11.237], [7.581, 1.716, -11.209], [0.124, 5.292, -10.712], [-0.697, 3.442, -10.673], [3.022, 1.705, -10.197], [-2.076, 4.404, -9.841], [2.064, 4.077, -9.817], [3.659, 7.52, -9.736], [-2.944, 7.417, -9.746], [0.37, 1.636, -9.744], [-0.062, 7.516, -9.677], [4.377, 4.074, -9.648], [5.767, 1.487, -9.57], [-1.633, 4.436, -7.942], [1.537, 4.462, -7.976], [3.164, 7.165, -7.92], [0.045, 1.811, -7.872], [3.079, 1.779, -7.879], [-3.041, 7.133, -7.851], [-0.02, 7.109, -7.818], [4.589, 4.401, -7.81], [6.125, 1.755, -7.769], [1.573, 6.249, -7.35], [-0.022, 3.587, -7.338], [-1.547, 6.208, -7.25], [4.647, 6.213, -7.264], [7.718, 0.922, -7.234], [1.579, 0.92, -7.219], [3.054, 3.515, -7.219], [6.118, 3.53, -7.195], [4.564, 0.892, -7.169], [1.558, 6.226, -5.406], [4.602, 0.891, -5.298], [3.059, 3.553, -5.332], [4.623, 6.214, -5.36], [7.7, 0.9, -5.344], [6.148, 3.552, -5.321], [-1.541, 6.206, -5.35], [1.536, 0.892, -5.328], [-0.008, 3.576, -5.4], [3.085, 7.107, -4.739], [6.152, 1.774, -4.713], [4.606, 4.444, -4.722], [-3.075, 7.104, -4.726], [0.003, 1.794, -4.733], [-1.539, 4.442, -4.724], [0.006, 7.097, -4.736], [3.065, 1.778, -4.706], [1.53, 4.456, -4.744], [3.076, 7.103, -2.836], [6.152, 1.776, -2.836], [4.614, 4.44, -2.836], [-3.076, 7.103, -2.836], [0.0, 1.776, -2.836], [-1.538, 4.44, -2.836], [0.0, 7.103, -2.836], [3.076, 1.776, -2.836], [1.538, 4.44, -2.836], [0.0, 0.0, -2.205], [7.69, 2.664, -2.205], [6.152, 5.327, -2.205], [-1.538, 7.991, -2.205], [1.538, 2.664, -2.205], [0.0, 5.327, -2.205], [1.538, 7.991, -2.205], [4.614, 2.664, -2.205], [3.076, 5.327, -2.205], [0.0, 0.0, -0.312], [7.69, 2.664, -0.312], [6.152, 5.327, -0.312], [-1.538, 7.991, -0.312], [1.538, 2.664, -0.312], [0.0, 5.327, -0.312], [1.538, 7.991, -0.312], [4.614, 2.664, -0.312], [3.076, 5.327, -0.312], [3.076, 7.103, 0.312], [6.152, 1.776, 0.312], [4.614, 4.44, 0.312], [-3.076, 7.103, 0.312], [0.0, 1.776, 0.312], [-1.538, 4.44, 0.312], [0.0, 7.103, 0.312], [3.076, 1.776, 0.312], [1.538, 4.44, 0.312], [3.076, 7.103, 2.199], [6.152, 1.776, 2.199], [4.614, 4.44, 2.199], [-3.076, 7.103, 2.199], [0.0, 1.776, 2.199], [-1.538, 4.44, 2.199], [0.0, 7.103, 2.199], [3.076, 1.776, 2.199], [1.538, 4.44, 2.199], [1.538, 6.215, 2.83], [4.614, 0.888, 2.83], [3.076, 3.552, 2.83], [4.614, 6.215, 2.83], [7.69, 0.888, 2.83], [6.152, 3.552, 2.83], [-1.538, 6.215, 2.83], [1.538, 0.888, 2.83], [0.0, 3.552, 2.83], [1.535, 6.207, 4.721], [4.612, 0.888, 4.731], [3.073, 3.55, 4.739], [4.617, 6.21, 4.724], [7.688, 0.889, 4.725], [6.144, 3.556, 4.729], [-1.54, 6.208, 4.713], [1.541, 0.887, 4.73], [-0.006, 3.554, 4.727], [3.075, 7.095, 5.328], [6.151, 1.785, 5.348], [4.608, 4.44, 5.367], [-3.068, 7.096, 5.341], [0.001, 1.781, 5.344], [-1.546, 4.439, 5.355], [-0.008, 7.093, 5.333], [3.076, 1.775, 5.367], [1.53, 4.434, 5.362], [3.075, 7.095, 7.201], [-3.061, 7.094, 7.224], [-0.013, 7.084, 7.205], [0.005, 1.782, 7.224], [6.156, 1.792, 7.24], [1.52, 4.427, 7.266], [-1.556, 4.438, 7.253], [3.079, 1.772, 7.276], [4.599, 4.445, 7.289], [-4.601, 7.99, 7.803], [1.52, 7.983, 7.785], [3.038, 5.34, 7.883], [4.618, 2.657, 7.899], [-3.08, 5.34, 7.898], [-1.523, 7.972, 7.886], [-1.515, 2.665, 7.889], [-0.023, 5.326, 7.887], [1.53, 2.646, 7.915], [-4.569, 7.984, 9.638], [6.125, -0.018, 9.615], [3.001, 5.345, 9.802], [-1.489, 7.962, 9.784], [-3.08, 5.345, 9.826], [-0.045, 5.313, 9.78], [-1.48, 2.661, 9.805], [4.619, 2.65, 9.843], [1.536, 2.609, 9.852], [3.097, 7.254, 10.267], [6.23, 1.692, 10.331], [4.569, 4.464, 10.339], [-3.079, 7.169, 10.431], [1.453, 4.388, 10.436], [3.084, 1.709, 10.459], [-1.544, 4.43, 10.482], [0.02, 1.644, 10.492], [0.07, 7.081, 10.518], [2.703, 5.743, 12.043], [5.698, 5.394, 12.254], [5.0, 2.711, 12.234], [3.298, 1.708, 12.332], [0.114, 1.072, 12.369], [-1.667, 4.57, 12.376], [7.34, 0.9, 12.474], [1.984, 0.364, 12.847], [0.171, 4.966, 13.014], [0.38, 7.613, 13.12], [2.636, 3.387, 13.285], [3.872, 5.042, 13.365], [2.385, 7.191, 13.393], [5.808, 1.536, 13.632], [4.45, 7.164, 13.694], [7.05, 3.209, 13.817], [-1.981, 5.921, 14.041], [0.098, 1.996, 14.136], [-1.281, 7.785, 14.302], [1.078, 3.813, 14.381], [4.079, 1.677, 14.57], [2.133, 5.677, 14.684], [6.94, 0.449, 15.004], [4.779, 4.52, 14.964], [-2.447, 4.393, 15.343], [-0.247, 0.381, 15.306], [-0.39, 4.337, 15.655], [1.827, 0.27, 15.593], [-0.196, 7.012, 15.846], [2.122, 3.032, 15.934], [4.227, 2.933, 16.144], [1.909, 6.91, 16.232], [6.256, 2.772, 16.471], [3.992, 6.772, 16.485], [-0.286, 1.667, 16.869], [-2.593, 5.661, 16.884], [-1.686, 7.498, 17.117], [0.609, 3.504, 17.177], [3.887, 1.359, 17.401], [1.591, 5.355, 17.458], [6.346, 0.2, 17.741], [4.053, 4.193, 17.706], [7.335, 2.059, 18.008], [5.034, 6.049, 18.031], [-3.28, 7.899, 18.29], [-0.987, 3.902, 18.329], [-0.648, 6.769, 18.69], [1.685, 2.774, 18.704], [3.728, 2.628, 18.951], [1.399, 6.629, 18.988], [5.814, 2.55, 19.247], [3.504, 6.556, 19.257], [6.039, 5.269, 19.57], [8.355, 1.278, 19.555], [1.223, 1.194, 19.846], [-1.096, 5.198, 19.879], [3.276, 1.039, 20.124], [0.945, 5.047, 20.149], [1.332, 7.925, 20.521], [3.609, 3.924, 20.498], [4.509, 5.758, 20.798], [6.835, 1.77, 20.809], [-3.73, 7.61, 21.06], [-1.466, 3.646, 21.144], [-1.268, 6.462, 21.418], [1.08, 2.449, 21.44], [4.353, 0.31, 21.677], [2.021, 4.309, 21.694], [2.908, 6.147, 21.941], [5.227, 2.163, 21.951]]}}, {"contact_face": "(010)", "contact_strains_percent": [6.5, 2.3], "area_angstrom2": 49.2, "formula": "C75Si60V40", "electron_barrier_eV": 1.4, "hole_barrier_eV": 1.73, "interface_energy_J_per_m2": 2.59, "rough_electron_barrier_at_the_opposite_face_eV": 1.34, "k_mesh": [6, 4, 1], "largest_force_eV_per_angstrom": 0.085, "relaxation_settled": true, "thickest_mixed_layer_angstrom": 0.0, "contact_atoms": 60, "contact_atoms_over_3.6_angstrom_from_the_semiconductors": 34, "structure_from_the_learned_potential": {"lattice_angstrom": [[0.0, 5.327, 0.0], [-9.227, 0.0, 0.0], [2.151, -1.198, 38.718]], "species": ["V", "V", "V", "V", "C", "C", "C", "C", "V", "V", "V", "V", "C", "V", "V", "V", "V", "C", "Si", "Si", "Si", "Si", "Si", "Si", "C", "C", "C", "C", "C", "C", "Si", "Si", "Si", "Si", "Si", "Si", "C", "C", "C", "C", "C", "C", "Si", "Si", "Si", "Si", "Si", "Si", "C", "C", "C", "C", "C", "C", "Si", "Si", "Si", "Si", "Si", "Si", "C", "C", "C", "C", "C", "C", "Si", "Si", "Si", "Si", "Si", "Si", "C", "C", "C", "C", "C", "C", "Si", "Si", "Si", "Si", "Si", "Si", "C", "C", "C", "C", "C", "C", "Si", "Si", "Si", "Si", "Si", "Si", "C", "C", "C", "C", "C", "C", "Si", "Si", "Si", "Si", "Si", "Si", "C", "C", "C", "C", "C", "C", "Si", "Si", "Si", "Si", "Si", "Si", "C", "C", "C", "C", "C", "C", "Si", "Si", "Si", "Si", "Si", "Si", "C", "C", "C", "V", "V", "V", "V", "V", "V", "V", "C", "C", "V", "C", "V", "C", "V", "V", "V", "V", "V", "V", "V", "C", "C", "C", "C", "V", "V", "V", "V", "V", "V", "V", "V", "C", "C", "C", "C", "V", "V", "V", "V"], "cartesian_positions_angstrom": [[-7.974, 3.744, -16.7], [-1.051, 1.868, -16.705], [-3.383, 3.77, -16.682], [-5.631, 1.876, -16.652], [-6.784, 0.137, -16.605], [-2.228, 0.163, -16.609], [-9.125, 2.772, -15.276], [-4.51, 2.887, -15.258], [-1.128, 4.409, -15.269], [-7.92, 1.112, -15.245], [-3.35, 1.115, -15.168], [-5.706, 4.638, -15.055], [-9.177, 0.031, -14.028], [-7.931, 3.836, -14.017], [-0.989, 1.677, -13.974], [-5.666, 1.959, -13.934], [-3.388, 3.862, -13.907], [-4.489, 0.242, -13.586], [-6.393, 0.03, -12.482], [-2.924, 0.364, -12.324], [-7.622, 2.254, -12.262], [-8.808, 0.223, -12.234], [-2.011, 2.702, -12.161], [-4.39, 2.598, -12.085], [-6.136, 5.298, -10.511], [-0.008, 5.308, -10.415], [-3.074, 0.042, -10.402], [-7.676, 2.619, -10.395], [-1.58, 2.686, -10.336], [-4.615, 2.661, -10.266], [-7.672, 4.408, -9.818], [-4.61, 4.463, -9.794], [-0.014, 1.775, -9.777], [-1.55, 4.463, -9.772], [-6.156, 1.735, -9.766], [-3.081, 1.775, -9.671], [-7.683, 4.43, -7.917], [-4.614, 4.453, -7.894], [-0.006, 1.771, -7.89], [-1.538, 4.452, -7.882], [-6.156, 1.753, -7.881], [-3.076, 1.774, -7.819], [-6.149, 3.544, -7.262], [-9.225, 3.551, -7.259], [-7.695, 0.876, -7.254], [-3.077, 3.563, -7.236], [-4.62, 0.884, -7.222], [-1.532, 0.889, -7.222], [-9.225, 3.55, -5.361], [-1.534, 0.888, -5.338], [-6.151, 3.548, -5.363], [-7.692, 0.882, -5.358], [-3.076, 3.559, -5.347], [-4.616, 0.886, -5.338], [-7.688, 4.436, -4.727], [-9.225, 1.776, -4.723], [-4.617, 4.438, -4.72], [-6.155, 1.774, -4.724], [-1.535, 4.439, -4.721], [-3.076, 1.778, -4.72], [-7.69, 4.44, -2.836], [-9.227, 1.776, -2.836], [-4.614, 4.44, -2.836], [-6.152, 1.776, -2.836], [-1.538, 4.44, -2.836], [-3.076, 1.776, -2.836], [-6.152, 5.327, -2.205], [-7.69, 2.664, -2.205], [-3.076, 5.327, -2.205], [-4.614, 2.664, -2.205], [0.0, 0.0, -2.205], [-1.538, 2.664, -2.205], [-6.152, 5.327, -0.312], [-7.69, 2.664, -0.312], [-3.076, 5.327, -0.312], [-4.614, 2.664, -0.312], [0.0, 0.0, -0.312], [-1.538, 2.664, -0.312], [-7.69, 4.44, 0.312], [-9.227, 1.776, 0.312], [-4.614, 4.44, 0.312], [-6.152, 1.776, 0.312], [-1.538, 4.44, 0.312], [-3.076, 1.776, 0.312], [-7.69, 4.44, 2.199], [-9.227, 1.776, 2.199], [-4.614, 4.44, 2.199], [-6.152, 1.776, 2.199], [-1.538, 4.44, 2.199], [-3.076, 1.776, 2.199], [-9.227, 3.552, 2.83], [-1.538, 0.888, 2.83], [-6.152, 3.552, 2.83], [-7.69, 0.888, 2.83], [-3.076, 3.552, 2.83], [-4.614, 0.888, 2.83], [-9.222, 3.557, 4.725], [-1.538, 0.895, 4.725], [-6.151, 3.546, 4.734], [-7.685, 0.888, 4.735], [-3.08, 3.555, 4.724], [-4.619, 0.886, 4.736], [-7.682, 4.439, 5.353], [-9.222, 1.782, 5.34], [-4.619, 4.434, 5.356], [-6.151, 1.774, 5.367], [-1.538, 4.443, 5.33], [-3.082, 1.781, 5.34], [-1.536, 4.444, 7.209], [-3.083, 1.782, 7.226], [-9.22, 1.786, 7.229], [-4.618, 4.427, 7.258], [-7.676, 4.442, 7.258], [-6.152, 1.775, 7.288], [-1.542, 2.668, 7.833], [-3.073, 5.332, 7.834], [-0.004, 0.006, 7.833], [-7.697, 2.672, 7.892], [-6.138, 5.324, 7.905], [-4.603, 2.652, 7.908], [-3.074, 5.33, 9.696], [-1.548, 2.656, 9.709], [-0.008, 0.014, 9.708], [-7.718, 2.673, 9.826], [-6.135, 0.009, 9.832], [-4.599, 2.625, 9.858], [-1.565, 4.412, 10.337], [-0.061, 1.762, 10.366], [-7.713, 4.499, 10.381], [-4.54, 4.427, 10.407], [-3.003, 1.725, 10.43], [-6.181, 1.791, 10.453], [-0.079, 1.683, 12.216], [-6.6, 1.64, 12.297], [-2.699, 1.656, 12.308], [-7.945, 3.133, 12.362], [-5.892, 5.17, 12.381], [-1.281, 0.126, 12.527], [-3.651, 3.352, 12.633], [-8.117, 0.762, 13.613], [-1.225, 2.547, 13.66], [-3.592, 0.661, 13.765], [-6.982, 4.283, 13.746], [-2.374, 4.308, 13.791], [-5.751, 2.579, 13.81], [-0.037, 1.628, 15.092], [-8.127, 3.364, 15.145], [-4.665, 1.599, 15.201], [-1.201, 5.224, 15.168], [-5.836, 5.198, 15.205], [-3.48, 3.331, 15.242], [-5.802, 2.552, 16.549], [-1.175, 2.554, 16.491], [-3.521, 0.666, 16.543], [-8.124, 0.686, 16.475], [-4.67, 4.278, 16.582], [-0.035, 4.286, 16.548], [-6.979, 1.608, 17.902], [-2.344, 1.623, 17.896], [-3.498, 3.351, 17.977], [-8.106, 3.35, 17.945], [-5.833, 5.208, 17.977], [-1.209, 5.209, 17.945], [-3.486, 0.69, 19.289], [-8.123, 0.688, 19.271], [-5.83, 2.54, 19.297], [-1.205, 2.55, 19.265], [-6.976, 4.279, 19.344], [-2.348, 4.281, 19.343], [-4.64, 1.612, 20.688], [-0.063, 1.62, 20.668], [-3.497, 3.343, 20.755], [-8.155, 3.356, 20.718], [-5.788, 5.206, 20.732], [-1.206, 5.223, 20.737]]}, "structure_relaxed_in_r2scan": {"lattice_angstrom": [[0.0, 5.327, 0.0], [-9.227, 0.0, 0.0], [2.118, -1.243, 38.692]], "species": ["V", "V", "V", "V", "C", "C", "C", "C", "V", "V", "V", "V", "C", "V", "V", "V", "V", "C", "Si", "Si", "Si", "Si", "Si", "Si", "C", "C", "C", "C", "C", "C", "Si", "Si", "Si", "Si", "Si", "Si", "C", "C", "C", "C", "C", "C", "Si", "Si", "Si", "Si", "Si", "Si", "C", "C", "C", "C", "C", "C", "Si", "Si", "Si", "Si", "Si", "Si", "C", "C", "C", "C", "C", "C", "Si", "Si", "Si", "Si", "Si", "Si", "C", "C", "C", "C", "C", "C", "Si", "Si", "Si", "Si", "Si", "Si", "C", "C", "C", "C", "C", "C", "Si", "Si", "Si", "Si", "Si", "Si", "C", "C", "C", "C", "C", "C", "Si", "Si", "Si", "Si", "Si", "Si", "C", "C", "C", "C", "C", "C", "Si", "Si", "Si", "Si", "Si", "Si", "C", "C", "C", "C", "C", "C", "Si", "Si", "Si", "Si", "Si", "Si", "C", "C", "C", "V", "V", "V", "V", "V", "V", "V", "C", "C", "V", "C", "V", "C", "V", "V", "V", "V", "V", "V", "V", "C", "C", "C", "C", "V", "V", "V", "V", "V", "V", "V", "V", "C", "C", "C", "C", "V", "V", "V", "V"], "cartesian_positions_angstrom": [[-7.934, 3.828, -16.666], [-1.029, 1.89, -16.69], [-3.359, 3.832, -16.686], [-5.598, 1.939, -16.644], [-6.749, 0.206, -16.593], [-2.207, 0.198, -16.622], [-9.096, 2.829, -15.274], [-4.49, 2.964, -15.228], [-1.097, 4.45, -15.27], [-7.906, 1.188, -15.243], [-3.33, 1.209, -15.212], [-5.654, 4.714, -15.054], [-9.155, 0.074, -14.035], [-7.905, 3.889, -14.035], [-0.98, 1.714, -14.004], [-5.664, 1.976, -13.962], [-3.317, 3.91, -13.9], [-4.382, 0.297, -13.65], [-6.452, 0.088, -12.476], [-2.934, 0.388, -12.285], [-7.662, 2.293, -12.29], [-8.841, 0.229, -12.231], [-1.999, 2.67, -12.152], [-4.362, 2.508, -12.104], [-6.144, 5.296, -10.505], [-0.015, 5.304, -10.409], [-3.072, 0.026, -10.377], [-7.687, 2.617, -10.402], [-1.58, 2.676, -10.327], [-4.617, 2.644, -10.286], [-7.674, 4.402, -9.82], [-4.616, 4.449, -9.805], [-0.015, 1.77, -9.774], [-1.555, 4.449, -9.763], [-6.162, 1.733, -9.774], [-3.086, 1.767, -9.667], [-7.687, 4.427, -7.911], [-4.619, 4.443, -7.894], [-0.009, 1.765, -7.881], [-1.538, 4.444, -7.87], [-6.158, 1.75, -7.88], [-3.078, 1.768, -7.812], [-6.152, 3.539, -7.266], [-9.227, 3.546, -7.258], [-7.695, 0.872, -7.256], [-3.081, 3.558, -7.238], [-4.624, 0.875, -7.228], [-1.536, 0.882, -7.221], [-9.226, 3.546, -5.357], [-1.535, 0.884, -5.335], [-6.154, 3.544, -5.362], [-7.693, 0.879, -5.356], [-3.078, 3.554, -5.344], [-4.62, 0.882, -5.338], [-7.69, 4.434, -4.729], [-9.225, 1.772, -4.724], [-4.618, 4.435, -4.723], [-6.157, 1.771, -4.727], [-1.536, 4.436, -4.722], [-3.078, 1.774, -4.723], [-7.69, 4.44, -2.836], [-9.227, 1.776, -2.836], [-4.614, 4.44, -2.836], [-6.152, 1.776, -2.836], [-1.538, 4.44, -2.836], [-3.076, 1.776, -2.836], [-6.152, 5.327, -2.205], [-7.69, 2.664, -2.205], [-3.076, 5.327, -2.205], [-4.614, 2.664, -2.205], [0.0, 0.0, -2.205], [-1.538, 2.664, -2.205], [-6.152, 5.327, -0.312], [-7.69, 2.664, -0.312], [-3.076, 5.327, -0.312], [-4.614, 2.664, -0.312], [0.0, 0.0, -0.312], [-1.538, 2.664, -0.312], [-7.69, 4.44, 0.312], [-9.227, 1.776, 0.312], [-4.614, 4.44, 0.312], [-6.152, 1.776, 0.312], [-1.538, 4.44, 0.312], [-3.076, 1.776, 0.312], [-7.69, 4.44, 2.199], [-9.227, 1.776, 2.199], [-4.614, 4.44, 2.199], [-6.152, 1.776, 2.199], [-1.538, 4.44, 2.199], [-3.076, 1.776, 2.199], [-9.227, 3.552, 2.83], [-1.538, 0.888, 2.83], [-6.152, 3.552, 2.83], [-7.69, 0.888, 2.83], [-3.076, 3.552, 2.83], [-4.614, 0.888, 2.83], [-9.224, 3.552, 4.721], [-1.539, 0.889, 4.72], [-6.15, 3.544, 4.727], [-7.686, 0.884, 4.727], [-3.078, 3.551, 4.719], [-4.617, 0.882, 4.73], [-7.684, 4.435, 5.352], [-9.226, 1.776, 5.342], [-4.616, 4.429, 5.356], [-6.151, 1.771, 5.363], [-1.537, 4.438, 5.34], [-3.08, 1.777, 5.345], [-1.537, 4.435, 7.216], [-3.081, 1.776, 7.224], [-9.227, 1.774, 7.222], [-4.614, 4.42, 7.249], [-7.679, 4.435, 7.246], [-6.154, 1.769, 7.271], [-1.542, 2.659, 7.848], [-3.073, 5.327, 7.847], [-0.003, -0.005, 7.85], [-7.704, 2.663, 7.878], [-6.136, 5.317, 7.892], [-4.605, 2.646, 7.908], [-3.068, 5.321, 9.705], [-1.544, 2.643, 9.714], [0.005, -0.009, 9.73], [-7.718, 2.66, 9.789], [-6.121, -0.001, 9.809], [-4.605, 2.619, 9.846], [-1.568, 4.396, 10.405], [-0.055, 1.743, 10.37], [-7.686, 4.478, 10.388], [-4.54, 4.421, 10.426], [-3.007, 1.721, 10.429], [-6.193, 1.78, 10.45], [-0.078, 1.708, 12.243], [-6.605, 1.65, 12.284], [-2.708, 1.703, 12.321], [-8.008, 3.197, 12.446], [-5.855, 5.179, 12.487], [-1.189, 0.098, 12.619], [-3.634, 3.422, 12.653], [-8.112, 0.796, 13.681], [-1.238, 2.564, 13.697], [-3.558, 0.685, 13.756], [-6.986, 4.307, 13.792], [-2.367, 4.331, 13.839], [-5.803, 2.573, 13.802], [-0.046, 1.657, 15.144], [-8.121, 3.36, 15.17], [-4.676, 1.621, 15.21], [-1.214, 5.285, 15.19], [-5.834, 5.245, 15.227], [-3.505, 3.331, 15.238], [-5.811, 2.593, 16.56], [-1.196, 2.605, 16.519], [-3.523, 0.686, 16.557], [-8.127, 0.688, 16.515], [-4.666, 4.301, 16.571], [-0.045, 4.309, 16.54], [-6.977, 1.633, 17.919], [-2.353, 1.639, 17.918], [-3.513, 3.35, 17.973], [-8.117, 3.362, 17.944], [-5.822, 5.241, 17.971], [-1.206, 5.247, 17.945], [-3.501, 0.69, 19.296], [-8.124, 0.692, 19.278], [-5.827, 2.576, 19.299], [-1.199, 2.584, 19.265], [-6.973, 4.297, 19.325], [-2.357, 4.298, 19.318], [-4.651, 1.636, 20.692], [-0.062, 1.631, 20.675], [-3.5, 3.341, 20.732], [-8.148, 3.351, 20.691], [-5.798, 5.243, 20.708], [-1.207, 5.245, 20.703]]}}], "notes_on_the_results": {"notes": ["the search could add or remove atoms at the chemical potentials given, as if from a reservoir, and the interface energy includes what that gained; had the two crystals been their only source, with pure elements left over, the same cells would give 2.94 J/m², or less if those elements reacted in turn"]}, "run_times": ["structure search with the learned potential PET-MAD, 2 runs (175 to 246 atoms): 671 to 1,110 s each on 16 vCPUs (Intel Xeon).", "r²SCAN relaxation in our DFT code, 2 runs (175 to 246 atoms): 250 to 483 s each on 16 vCPUs (AMD EPYC).", "r²SCAN single point in our DFT code (246 atoms): 2,367 s on 16 vCPUs (AMD EPYC).", "r²SCAN single point in our DFT code (175 atoms): 246 s on 16 vCPUs (AMD EPYC)."]}